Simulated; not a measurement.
{"formula": "NaBi2USe6", "space_group": "R3", "property": "magnetic ground state among collinear orders", "method": {"name": "r²SCAN+rVV10", "program": "dft", "known_error": "On compounds of Ce, Yb and the actinides in our tests, it told rightly whether a magnet has a net moment or is an antiferromagnet in 29 of 41, and gave moments to 30 of 43 that have no magnetic order. Its competing phases and elements may have used any of our builds. Put on one zero, their energies agreed within 0.13 meV per atom in nine of ten, but about one magnetic run in fifty ended in another state."}, "notes": ["The moments are spins alone, and a site's is that within a sphere whose radius is about 0.4 of its atom's shortest bond.", "A label such as Se1 counts that element's sites, in the structure's order.", "The values with spin–orbit coupling rest on a further run, with no atom moved and the spins started along c. All the others leave it out. A small change in an actinide's spin doesn't show that the coupling matters little.", "A partly filled 5f shell has several states in r²SCAN, and a calculation can end in one that is up to 0.1 eV per atom above the lowest, with another gap and another ranking of the magnetic orders.", "The moments on uranium are the spins alone, without the orbital moment, which opposes the spin and is usually as large or larger. The real moments on uranium, and their order, may be quite different, or they may vanish.", "r²SCAN puts the filled 5f levels of uranium too high and the empty ones too low, so the real gap may be much wider than r²SCAN's.", "The ground state's two gaps alone don't show whether spin–orbit coupling has inverted the bands.", "With spin–orbit coupling a gap in r²SCAN+rVV10 is usually too narrow, unless the bands are inverted, so it needn't be nearer the real one than the gap without."], "caution": "Some of these results are doubtful; see the notes after them.", "structure": {"cell": {"a": 7.245, "c": 19.407}, "sites": [["Na", "3a", 0, 0, 0], ["Bi", "3a", 0, 0, 0.1941], ["Bi", "3a", 0, 0, 0.7007], ["U", "3a", 0, 0, 0.5085], ["Se", "9b", 0.0037, 0.7033, 0.5972], ["Se", "9b", 0.03, 0.332, 0.0992]], "relaxed_in": "r²SCAN+rVV10", "starting_structure": "a calculated one from the Alexandria database"}, "values": {"magnetic_order": "ferromagnetic", "kind_of_order_is_decided_in_this_method": false, "net_moment_μB_per_formula_unit": 1.0, "magnetisation_T": 0.04, "site_moments_μB": {"U": 1.33, "Se1": -0.06, "Se2": -0.05}, "with_spin_orbit": {"sizes_of_spin_moments_μB": {"U": 1.2}, "net_spin_moment_μB_per_formula_unit": 0.94}, "without_it_on_the_same_k_points": {"sizes_of_spin_moments_μB": {"U": 1.33}, "net_spin_moment_μB_per_formula_unit": 1.0}, "list_of_orders": [{"order": "parallel spins", "energy_meV_per_magnetic_atom": 0}, {"order": "spins opposed in none of the U–U pairs at 7.25 Å and all at 7.70 Å", "energy_meV_per_magnetic_atom": 0.1}, {"order": "spins opposed in 2/3 of the U–U pairs at 7.25 Å and 2/3 at 7.70 Å", "energy_meV_per_magnetic_atom": 0.2}, {"order": "spins opposed in 2/3 of the U–U pairs at 7.25 Å and 1/3 at 7.70 Å", "energy_meV_per_magnetic_atom": 0.2}]}, "ground_state": {"method": "r²SCAN+rVV10", "program": "dft", "energy_above_hull_meV_per_atom": 70}, "notes_on_the_results": {"notes": ["By their coarse meshes of k-points, the list's energies can be several meV off.", "The magnetic order is undecided, since the lowest states are too close to rank with confidence. One of them has opposed spins and no net moment, and the values are for another. The spins lie 7.2 Å or more apart and hardly couple, so they would be paramagnetic at all but the lowest temperatures.", "No state is clearly lower than this one, of those found from five collinear starts. The list's distances and energies, per U, are from rougher runs with fewer k-points, on the structure relaxed from parallel spins. With the full k-points, and relaxed only where that promised a gain, the best other state lies 0.2 meV per U lower. That is so slight that parallel spins are shown by convention. In the rougher runs, an opposed order at +0.1 meV per U has a gap in r²SCAN+rVV10 that is 0.07 eV wider than parallel spins'. The list leaves out the state without moments, which lies at +674."]}}